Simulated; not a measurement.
{"formula": "Mg3Cr2Al18", "space_group": "Fd-3m", "property": "surface energy and work function", "of": {"face": "(1 1 1)", "terminations": ["Mg, with 3 Al at 0.56 Å beneath it as cut", "3 Al, with 3 Al at 0.23 Å and 6 Al at 0.96 Å beneath it as cut"]}, "method": {"name": "r²SCAN on a slab", "program": "dft", "known_error": "In our r²SCAN tests on four faces of Fe and Ni, work functions were 0.25 to 1.0 eV too low, and Fe's mean surface energy matched measurement; other magnets' are untested."}, "notes": ["The slab was started in the crystal's magnetic order, and no other was tried at the face.", "The surface stress is rough: in our test on one face of a metal, it went from 0.8 to 1.9 N/m with the mesh and the thickness.", "The moments are sizes, for each element's outermost atoms, however deep those lie. Each is within a sphere whose radius is about 0.4 of its atom's shortest bond, so a change in that bond at the face changes the value by that alone.", "The cut breaks 23.4 Mg–Al (3.09 to 3.21 Å), 20.0 Al–Al (2.70 to 2.81 Å), 3.3 Cr–Al (2.55 Å) and 1.1 Mg–Mg (3.12 Å) bonds per nm², for the two new faces together.", "The slab's two sides differ, so its energy and stress are their means, and any pair of numbers is in the order of the terminations.", "The slab is bare and stoichiometric. A learned potential (PET-OMat) chose its cut and starting positions, from which r²SCAN relaxed it, with its middle held. A reconstruction may have been missed, and no other thickness was tried.", "The remaining notes are on the crystal's structure and ground state.", "r²SCAN can give a metal moments that are too large, or that the real one lacks, and can choose the wrong order."], "values": {"mean_surface_energy_J_per_m2": 1.02, "work_function_eV": [4.07, 4.41], "mean_tensile_surface_stress_averaged_over_directions_N_per_m": 2.2, "outer_atoms_move_out_from_slab_middle_A": [{"Mg": -0.28}, {"Al": 0.0}], "moment_within_spheres_of_topmost_atoms_μB": [{"Cr": 3.04}, {"Cr": 1.47}], "their_moment_within_spheres_in_the_crystal_μB": [{"Cr": 1.56}, {"Cr": 1.56}]}, "structure": {"origin_choice": 2, "cell": {"a": 14.408}, "sites": [["Mg", "8a", 0.125, 0.125, 0.125], ["Mg", "16c", 0, 0, 0], ["Cr", "16d", 0.5, 0.5, 0.5], ["Al", "48f", 0.4879, 0.125, 0.125], ["Al", "96g", 0.058, 0.058, 0.3263]], "relaxed_in": "r²SCAN", "starting_structure": "a calculated one from the Materials Project", "slab": {"atoms": 92, "thickness_A": 16.6, "surface_cell": {"a": 10.19, "b": 10.19, "gamma": 120.0}}}, "ground_state": {"method": "r²SCAN", "program": "dft", "energy_above_hull_meV_per_atom": 0, "magnetic_order": "ferromagnetic"}, "notes_on_the_results": {"notes": ["Another cut of this face gives 1.07 J/m², as the mean of its two sides."]}, "run_times": {"this_property": ["The learned potential PET-OMat, first guess at the structure, which DFT may not use (46 atoms): 7 s on 4 vCPUs (Intel Xeon).", "The learned potential PET-OMat, screening and relaxations of candidate slabs, 5 runs: from 8 s (at most 96 atoms) to 3.2 min (at most 200 atoms, 6 faces) on 16 vCPUs (AMD EPYC), summing to 6.9 min.", "r²SCAN relaxation in a fixed cell, 6 runs (spin-polarised, cell with vacuum): from 57 s (92 atoms, 16 k-points, 5 steps) to 7.5 min (138 atoms, 12 k-points, 8 steps) on 16 vCPUs, summing to 23 min.", "r²SCAN single point, 9 runs (spin-polarised): from 66 s (92 atoms, 36 k-points, cell with vacuum) to 4.8 min (46 atoms, 312 k-points) on 16 vCPUs, summing to 27 min.", "Together these used 15 vCPU-hours.", "These runs were for 6 cuts of its faces together."]}}